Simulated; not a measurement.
{"formula": "Pd2PtSn4", "space_group": "R-3m", "property": "orbital make-up of the electronic states", "method": {"name": "r²SCAN, with Löwdin's projections of the states", "program": "our DFT code", "known_error": "In our tests on 61 crystals, our DFT code and VASP agreed within 0.05 eV on a centre and 1 point on a share nine times in ten, but another choice of orbitals often changes a share by 10 to 60% of itself, and typically moves a centre by 0.1 eV, or by 0.3 for an early metal's d and 0.7 for a metal's p."}, "notes": ["Our DFT code projects the states on free atoms' orbitals, made orthogonal by Löwdin's method, and our own script averages over energy, so counts and shares are approximate.", "A shell's centre is the mean energy of the middle 80% of its filled states, over all its element's atoms, and its marks are the means around their 10% and 90% points. Its count includes its share of the bonds, so a formally empty shell has one too.", "Energies are from the Fermi level, and states are counted down to −12 eV, or −17 for Sn 5s and Sn 5p. A shell may have gaps between its marks, so its centre is a mean and needn't be a level. Weight in a distant band can pull a mark far out, and the centre too.", "Densities of states are of both spins, and are converged to about 5%, except beside narrow peaks and in dips. Those at the Fermi level are averaged over about 0.1 eV, so beside a steep edge they take in its tail.", "The rest of the states lies in shells that aren't named, such as most elements' outer s, or in no orbital, as between the atoms. Most metals' empty p shells aren't projected on, so their neighbours' counts and shares take in part of that weight.", "These states are calculated without spin–orbit coupling, which would split Pt 5d and Sn 5p."], "values": {"filled_shells": {"Pd 4d": {"electrons_per_atom": 9.3, "centre_eV": -3.72, "lower_mark_eV": -5.4, "upper_mark_eV": -2.2}, "Pt 5d": {"electrons_per_atom": 9.1, "centre_eV": -3.64, "lower_mark_eV": -5.4, "upper_mark_eV": -2.0}, "Sn 5s": {"electrons_per_atom": 1.5, "centre_eV": -7.44, "lower_mark_eV": -10.0, "upper_mark_eV": -1.9}, "Sn 5p": {"electrons_per_atom": 2.5, "centre_eV": -3.55, "lower_mark_eV": -7.5, "upper_mark_eV": -0.7}}, "states_at_the_fermi_level_per_eV_per_atom": 0.32, "mean_states_per_eV_per_atom_in_ranges_from_the_fermi_level": {"−1.5 to 0 eV": 0.4, "−0.3 to 0 eV": 0.32, "0 to 0.3 eV": 0.35, "0 to 1.5 eV": 0.38}, "shares_at_the_fermi_level_percent": {"Sn 5p": 55, "Pd 4d": 16, "Sn 5s": 13, "Pt 5d": 10, "the rest": 7}, "states_at_the_fermi_level_per_eV_per_atom_of_its_element": {"Pd 4d": 0.18, "Pt 5d": 0.22, "Sn 5s": 0.075, "Sn 5p": 0.31}}, "structure": {"cell": {"a": 4.269, "c": 28.186}, "sites": [["Pd", "6c", 0, 0, 0.0977], ["Pt", "3a", 0, 0, 0], ["Sn", "6c", 0, 0, 0.1987], ["Sn", "6c", 0, 0, 0.3785]], "relaxed_in": "r²SCAN", "starting_structure": "a calculated one from the Alexandria database"}, "ground_state": {"method": "r²SCAN", "program": "our DFT code", "energy_above_hull_meV_per_atom": 24, "magnetic_order": "none"}, "notes_on_the_results": {"notes": ["Within 1.5 eV of the Fermi level the density of states, per eV and atom and averaged over about 0.1 eV, is highest (0.59) at −1.45 eV. Within 1.5 eV of the Fermi level it is lowest (0.32) at −0.10 eV."]}, "run_times": {"this_property": ["Our DFT code, r²SCAN single point with density of states (7 atoms, 10×10×10 k-mesh, 18×18×18 k-mesh for the density of states): 24 s on 16 vCPUs (AMD EPYC)."]}}